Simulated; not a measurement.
{"formula": "RuPt8", "space_group": "I4/mmm", "property": "electric field gradients and quadrupole couplings", "method": {"name": "r²SCAN", "program": "dft", "known_error": "These runs use the DFT code's usual PAW data, as the ground state did."}, "notes": ["The gradients are for atoms at rest. Vzz is the tensor's principal value of largest size. A coupling is the size of eQVzz/h, for the isotope's tabulated quadrupole moment Q (Stone, IAEA, INDC(NDS)-0833, 2021). A site's number counts its element's sites in the structure's order.", "Spin–orbit coupling is left out, which can move the gradients at and beside Pt. In our tests it moved some heavy elements' by next to nothing, and Bi's in Bi₂Se₃ by over half.", "The gradients are those of the magnetic state, whose order, uneven filling of the orbitals or slight distortion can give a site a gradient or an asymmetry that the structure's symmetry forbids. Where it makes a site's atoms differ, the largest is given. An NQR line leaves out the hyperfine field of that order, which would split it.", "The remaining notes are on the crystal's structure and ground state.", "The magnetic orders were compared without spin–orbit coupling, which is strong on Ru, and can change which is lowest.", "r²SCAN can give a metal moments that are too large, or that the real one lacks, and can choose the wrong order."], "caution": "Some of these results are doubtful; see the notes after them.", "values": {"sites": {"Ru": {"Vzz_1e21_V_per_m2": -1.39, "asymmetry": 0.0, "isotope": "101Ru", "quadrupole_coupling_size_MHz": 15.4, "highest_NQR_line_MHz": 4.62}, "Pt1": {"Vzz_1e21_V_per_m2": -0.82, "asymmetry": 0.57, "Vzz_axis": "at right angles to c"}, "Pt2": {"Vzz_1e21_V_per_m2": 0.53, "asymmetry": 0.16, "Vzz_axis": "at right angles to c (towards a neighbouring Pt)"}}}, "structure": {"cell": {"a": 8.353, "c": 3.937}, "sites": [["Ru", "2a", 0, 0, 0], ["Pt", "8h", 0.3364, 0.3364, 0], ["Pt", "8i", 0.3307, 0, 0]], "relaxed_in": "r²SCAN", "starting_structure": "a calculated one, made by putting other elements into a structure from the Materials Project or the Crystallography Open Database and relaxing it with the learned potential PET-OMat"}, "ground_state": {"method": "r²SCAN", "program": "dft", "energy_above_hull_meV_per_atom": 0, "magnetic_order": "ferromagnetic"}, "notes_on_the_results": {"notes": ["At Pt1, a coarser mesh of k-points changes the gradient by 6%.", "At Pt2, a coarser mesh of k-points changes the gradient by 21%.", "By Löwdin's projections in the DFT code, Pt1's d orbitals hold 8.93 electrons, and dxy + dx²−y² − (dxz + dyz)/2 − dz² is +0.02, with z along the axis of Vzz; Pt2's d orbitals hold 8.94 electrons, and dxy + dx²−y² − (dxz + dyz)/2 − dz² is 0.00, with z along the axis of Vzz. These counts move charge from anions to cations, so they compare only between sites with like neighbours, and to about 0.03 electron. A positive imbalance makes Vzz more positive, but uneven p orbitals, which aren't counted, often outweigh it.", "The gradient at Pt1 and Pt2 is what is left of large parts that cancel.", "At Ru, a coarser mesh of k-points may change the gradient by up to a quarter, or by 0.04 × 10²¹ V/m² where it is small.", "We haven't compared a gradient at Pt1 and Pt2 with measurement, so the known error doesn't cover it."]}, "run_times": {"this_property": ["r²SCAN single point with electric field gradients (9 atoms, 3,000 k-points, spin-polarised): 82 s on 16 vCPUs (Intel Xeon).", "r²SCAN single point with electric field gradients on a coarser k-mesh as a check (9 atoms, 1,440 k-points, spin-polarised): 2.4 min on 4 vCPUs (Intel Xeon).", "r²SCAN single point (9 atoms, 648 k-points, spin-polarised): 64 s on 4 vCPUs (AMD EPYC).", "Together these used 36 vCPU-minutes."]}}